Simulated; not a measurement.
{"conductor": "Cu2Al3 (D513)", "space_group": "P-3m1 (164)", "shape": "a free-standing (10-10) film with both faces ending in Al", "atoms_in_the_bare_cut's_repeat": "Al4Cu2", "nominal_thickness_nm_at_r²SCAN's_lattice": 0.43, "series": ["The (10-10) films of Cu2Al3 (D513) with both faces ending in Al"], "about": "The ballistic conductance counts the channels that are open along the current, with the atoms at rest. It's the most that this perfect periodic structure could pass, with ideal contacts, and isn't a resistivity: a real line conducts far less once it's longer than a mean free path, and roughness can scatter its surface's states most.", "method": "Plane-wave PAW DFT in VASP, in r²SCAN, PBEsol and RPBE, at 450 eV, with the datasets Al and Cu, about 15 Å of vacuum and no dipole correction. The structure is r²SCAN's, and in PBEsol and RPBE it's scaled evenly to that method's own bulk volume, without being relaxed again. The self-consistent run, which gives the work function, has a Gaussian smearing of 0.06 eV, and k-points that span 60 Å or more. In its fixed potential we took the bands and their slopes at 1209 k-points in r²SCAN, on a mesh that is 4 times as fine near the Fermi level. Our own script then continued each level linearly across its cell of that mesh, found the chemical potential at 300 K, and averaged the number of open channels over the electrons' energies. The bulk's values are calculated likewise, along the same direction. The nominal thickness is that of a layer that holds the conductor's atoms at the bulk's mean volume for an atom. The excess energy is at 0 K, over as much of the bulk crystal as its atoms make, with the rest as Al metal. That is a lower bound, as the conductor may form a richer compound before it can stand beside that element. 1 fΩ m² is 10⁻¹⁵ Ω m², and one quantum is 77.5 µS.", "structure_found_by": "It's a flat cut through the crystal. It keeps r²SCAN's bulk lattice along its plane, in the shortest repeat. PBEsol relaxed all its atoms, both as cut and from a shaken start with no symmetry. The shaken one ended no lower, to within 4 meV, so r²SCAN then relaxed the other. Longer repeats and other packings weren't searched, so it needn't be the lowest form, and a real film might reconstruct or break up. r²SCAN's relaxation has 0.1 eV of smearing, and k-points that span 40 Å or more. With those it also tried a start with parallel moments and one with mixed signs. No moment of 0.1 μB stayed that lowers the cell by 3 meV, so the final runs start with no spin.", "tests": "Our sums gave free electrons' exact conductance within 1% in one, two and three dimensions, but they can miscount at a node or a small gap, usually upwards, unless the mesh there is very fine. Several metals' bulk conductances are within about 1% of those that a second code, our DFT code, gave by another method, and CoSi's and CuAl2's within 3%. A finer mesh moved most tested bulks' by at most about 1%. In seven films, of Cu, Ru, Mo, NiAl, MoP, CoSi and NbAs, a cutoff of 600 eV, 5 Å more vacuum, denser k-points or a finer mesh for the bands moved r²SCAN's conductance by at most 1.1%, its excess energy by 0.4% and its work function by 0.03 eV (0.7%). ", "lab_check": "The conductance hasn't been checked against measurements. The work functions missed our check, on 24 clean faces of ten elements, in films of 1.5 nm or more, against Derry, Kern and Worth's recommended values (as arXiv:1902.07811 quotes them). On average r²SCAN's were 0.28 eV (5.9%) off, PBEsol's 0.20 eV (4.2%) and RPBE's 0.41 eV (8.7%), mostly too low, where our mark was 5%. Their changes between faces were 38 to 43% off, against a mark of 35%, though about 89% had the right sign.", "results": {"r²SCAN": {"ballistic_conductance_along": {"[1-210]": {"in_quanta_of_2e2_over_h_per_nm_of_width": 6.82, "per_area_of_the_cross_section_per_fOhm_m2": 1.24, "the_bulk's_per_fOhm_m2": 0.547, "over_the_bulk's": 2.27, "quanta_with_the_chemical_potential_shifted_by_eV": {"-0.2": 6.82, "-0.1": 6.85, "+0.1": 6.52, "+0.2": 5.56}, "conductivity_over_the_bulk's_if_all_states_had_one_lifetime": 2.5}, "[0001]": {"in_quanta_of_2e2_over_h_per_nm_of_width": 4.27, "per_area_of_the_cross_section_per_fOhm_m2": 0.777, "the_bulk's_per_fOhm_m2": 0.532, "over_the_bulk's": 1.46, "quanta_with_the_chemical_potential_shifted_by_eV": {"-0.2": 3.62, "-0.1": 4.24, "+0.1": 4.19, "+0.2": 3.95}, "conductivity_over_the_bulk's_if_all_states_had_one_lifetime": 1.45}}, "density_of_states_at_the_chemical_potential_per_eV_and_atom_of_the_conductor": 0.37, "the_bulk's_density_of_states": 0.19, "work_function_eV": 4.35, "excess_energy_eV_per_atom": 0.578, "excess_energy_per_nominal_surface_J_m2": 1.36}, "PBEsol": {"lengths_scaled_by": 1.0001, "ballistic_conductance_along": {"[1-210]": {"in_quanta_of_2e2_over_h_per_nm_of_width": 6.82, "per_area_of_the_cross_section_per_fOhm_m2": 1.24, "the_bulk's_per_fOhm_m2": 0.58, "over_the_bulk's": 2.14, "quanta_with_the_chemical_potential_shifted_by_eV": {"-0.2": 6.91, "-0.1": 6.87, "+0.1": 6.43, "+0.2": 5.51}, "conductivity_over_the_bulk's_if_all_states_had_one_lifetime": 2.39}, "[0001]": {"in_quanta_of_2e2_over_h_per_nm_of_width": 4.41, "per_area_of_the_cross_section_per_fOhm_m2": 0.803, "the_bulk's_per_fOhm_m2": 0.572, "over_the_bulk's": 1.4, "quanta_with_the_chemical_potential_shifted_by_eV": {"-0.2": 3.82, "-0.1": 4.39, "+0.1": 4.31, "+0.2": 4.13}, "conductivity_over_the_bulk's_if_all_states_had_one_lifetime": 1.48}}, "density_of_states_at_the_chemical_potential_per_eV_and_atom_of_the_conductor": 0.39, "the_bulk's_density_of_states": 0.234, "work_function_eV": 4.31, "excess_energy_eV_per_atom": 0.58, "excess_energy_per_nominal_surface_J_m2": 1.36}, "RPBE": {"lengths_scaled_by": 1.0197, "ballistic_conductance_along": {"[1-210]": {"in_quanta_of_2e2_over_h_per_nm_of_width": 6.66, "per_area_of_the_cross_section_per_fOhm_m2": 1.19, "the_bulk's_per_fOhm_m2": 0.608, "over_the_bulk's": 1.96, "quanta_with_the_chemical_potential_shifted_by_eV": {"-0.2": 6.8, "-0.1": 6.76, "+0.1": 6.2, "+0.2": 5.16}, "conductivity_over_the_bulk's_if_all_states_had_one_lifetime": 2.16}, "[0001]": {"in_quanta_of_2e2_over_h_per_nm_of_width": 4.36, "per_area_of_the_cross_section_per_fOhm_m2": 0.779, "the_bulk's_per_fOhm_m2": 0.614, "over_the_bulk's": 1.27, "quanta_with_the_chemical_potential_shifted_by_eV": {"-0.2": 3.94, "-0.1": 4.43, "+0.1": 4.28, "+0.2": 4.11}, "conductivity_over_the_bulk's_if_all_states_had_one_lifetime": 1.33}}, "density_of_states_at_the_chemical_potential_per_eV_and_atom_of_the_conductor": 0.413, "the_bulk's_density_of_states": 0.274, "work_function_eV": 4.22, "excess_energy_eV_per_atom": 0.475, "excess_energy_per_nominal_surface_J_m2": 1.07}}, "agreement_on_the_conductance_per_area": {"[1-210]": {"range_across_methods_as_percent_of_their_mean": 4, "it_is": "above the bulk's in every method"}, "[0001]": {"range_across_methods_as_percent_of_their_mean": 3, "it_is": "above the bulk's in every method"}}, "inside_the_film": {"about": "In r²SCAN. The shares of the conductance along [1-210] weigh each state by its projections on the atoms' spheres, which favour d orbitals.", "layers": 4, "spacings_of_the_top_layers_in_the_bulk_and_here_A": [[1.182, 1.114], [1.183, 1.268], [1.182, 1.114]], "percent_of_the_conductance_by_layer_from_the_top": [["Al", 16.5], ["AlCu", 33.5], ["AlCu", 33.5], ["Al", 16.5]]}, "structure_in_r²SCAN": {"repeat_A": [[4.0963, 0.0, 0.0], [0.0, 4.9895, 0.0]], "currents'_directions": {"[1-210]": [1.0, 0.0, 0.0], "[0001]": [0.0, 1.0, 0.0]}, "atoms_A": [["Al", 2.048, 0.066, 7.502], ["Cu", 0.0, 4.225, 8.538], ["Al", 0.0, 1.747, 8.694], ["Cu", 2.048, 0.764, 9.962], ["Al", 2.048, 3.242, 9.806], ["Al", 0.0, -0.066, 10.998]]}, "run_times": ["r²SCAN relaxation of a bulk crystal, in VASP, 4 runs (1 to 5 atoms): 12 to 263 s each on 16 vCPUs (AMD EPYC).", "r²SCAN bands of a bulk crystal, in VASP (5 atoms): 396 s on 32 vCPUs (AMD EPYC).", "PBEsol relaxation of a bulk crystal, in VASP, 4 runs (1 to 5 atoms): 6 to 96 s each on 16 vCPUs (AMD EPYC).", "PBEsol bands of a bulk crystal, in VASP (5 atoms): 164 s on 32 vCPUs (AMD EPYC).", "RPBE relaxation of a bulk crystal, in VASP, 4 runs (1 to 5 atoms): 6 to 106 s each on 16 vCPUs (AMD EPYC, Intel Xeon).", "RPBE bands of a bulk crystal, in VASP (5 atoms): 156 s on 32 vCPUs (AMD EPYC).", "PBEsol relaxation of a film, in VASP, 2 runs (6 atoms): 104 to 173 s each on 16 vCPUs (AMD EPYC, Intel Xeon).", "r²SCAN relaxation of a film, in VASP (6 atoms): 401 s on 16 vCPUs (AMD EPYC).", "r²SCAN single point of a film, in VASP, 2 runs (6 atoms): 225 to 240 s each on 16 vCPUs (AMD EPYC, Intel Xeon).", "r²SCAN bands of a film, in VASP (6 atoms): 1,912 s on 16 vCPUs (AMD EPYC).", "r²SCAN single point of a bulk crystal, in VASP, 2 runs (1 to 5 atoms): 20 to 642 s each on 16 vCPUs (AMD EPYC).", "PBEsol bands of a film, in VASP (6 atoms): 585 s on 16 vCPUs (AMD EPYC).", "PBEsol single point of a bulk crystal, in VASP, 2 runs (1 to 5 atoms): 5 to 229 s each on 16 vCPUs (AMD EPYC).", "RPBE bands of a film, in VASP (6 atoms): 1,125 s on 16 vCPUs (AMD EPYC).", "RPBE single point of a bulk crystal, in VASP, 2 runs (1 to 5 atoms): 37 to 186 s each on 16 vCPUs (AMD EPYC, Intel Xeon)."]}